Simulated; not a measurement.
{"formula": "MgSn2O5", "space_group": "Cmcm", "property": "point defect", "of": {"defect": "Mg on Sn's site"}, "method": {"name": "HSE06 supercell at one k-point, with the atoms held where r²SCAN left them after a search in PBEsol, and corrected for its size", "program": "VASP 6.6.1, with our DFT code for the band gap and the permittivities, and pydefect 0.10.1 for the correction", "known_error": "This sort of defect wasn't checked systematically, but donors' levels deeper than 0.1 eV were 0.3 eV from measured ones on average, and anion vacancies' 0.5 eV."}, "notes": ["Charges from +2 to −2 were calculated, in a supercell of 80 atoms whose images lie 10.2 Å apart. There, at one mean-value k-point, away from Γ, VASP relaxed 17 defect structures with PBEsol, and then, with r²SCAN, the best at each charge that the defect held. A relaxation stops, often at its first step in the second functional, once it is predicted to gain under 4 meV more in the first or 8 meV in the second, and that gain is counted. One that runs out of steps may have up to 50 meV left. The size correction (after Kumagai and Oba) uses a static permittivity of 8.1 to 10.8 by axis.", "VASP then ran HSE06 on four of the defect's structures and on the perfect cell, with the atoms held. Those are the states that were stable in r²SCAN or might become so, and the hybrid hasn't tested any other charge. The valence-band top is the perfect cell's highest level, moved by r²SCAN's step from its k-point to the true top, and the gap of 3.6 eV is HSE06's by our DFT code. These values leave out spin–orbit coupling, which hardly changes the ground state's gap.", "The remaining notes are on the crystal's structure and ground state.", "The gap in r²SCAN is typically 20 to 30% too narrow, by our tests."], "caution": "Some of these results are doubtful; see the notes after them.", "structure": {"cell": {"a": 3.941, "b": 10.319, "c": 10.214}, "sites": [["Mg", "4c", 0, 0.1877, 0.25], ["Sn", "8f", 0, 0.1356, 0.5666], ["O", "4c", 0, 0.7745, 0.25], ["O", "8f", 0, 0.0516, 0.1151], ["O", "8f", 0, 0.3059, 0.0642]], "relaxed_in": "r²SCAN", "starting_structure": "a calculated one from the Materials Project"}, "values": {"stable_charges": null, "transition_levels": null}, "ground_state": {"method": "r²SCAN", "program": "our DFT code", "energy_above_hull_meV_per_atom": 57, "magnetic_order": "none"}, "notes_on_the_results": {"notes": ["Its levels in HSE06 aren't settled, since not every run finished soundly.", "Counting from the valence-band top, the study from r²SCAN's energies, in the same gap, has (+1/0) at 0.70 eV; (0/−1) at 1.78 eV; (−1/−2) at 2.20 eV. Not all of that study's levels are settled.", "These further numbers aren't settled. By HSE06's own states, at 0, −1 and −2, (0/−1) lies 1.54 eV below the conduction-band bottom, and (−1/−2) lies 1.45 eV below the conduction-band bottom."]}, "run_times": {"this_property": ["Our DFT code, r²SCAN single point (16 atoms, 48 k-points): 13 s on 4 vCPUs (Intel Xeon Platinum 8488C).", "Our DFT code, HSE06 single point with band energies (16 atoms, 81 k-points, bands at 3 k-points): 86 s on 16 vCPUs (AMD EPYC).", "Our DFT code, r²SCAN single point with band energies (16 atoms, 96 k-points, bands at 4 k-points): 8 s on 4 vCPUs (Intel Xeon 6975P-C).", "Our DFT code, r²SCAN DFPT Γ-point phonons, permittivity and Born charges with their ground state (16 atoms, 80 k-points, further k-points of its own for the field's response): 88 s on 4 vCPUs (Intel Xeon 6975P-C).", "pydefect, finite-size charge corrections, 18 runs: 2 to 3 s each on 4 vCPUs, summing to 43 s.", "Its runs, timed or not, include those on the perfect crystal, and the semilocal search for the defect's structures."]}}